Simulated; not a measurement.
{"formula": "Y8GeSb4Se3", "space_group": "R-3m", "property": "orbital make-up of the electronic states", "method": {"name": "r²SCAN+rVV10, with Löwdin's projections of the states", "program": "our DFT code", "known_error": "In our tests on 61 crystals, our DFT code and VASP agreed within 0.05 eV on a centre and 1 point on a share nine times in ten, but another choice of orbitals often changes a share by 10 to 60% of itself, and typically moves a centre by 0.1 eV, or by 0.3 for an early metal's d and 0.7 for a metal's p."}, "notes": ["Our DFT code projects the states on free atoms' orbitals, made orthogonal by Löwdin's method, and our own script averages over energy, so counts and shares are approximate.", "A shell's centre is the mean energy of the middle 80% of its filled states, over all its element's atoms, and its marks are the means around their 10% and 90% points. Its count includes its share of the bonds, so a formally empty shell has one too.", "Energies are from the Fermi level, and states are counted down to −17 eV. A shell may have gaps between its marks, so its centre is a mean and needn't be a level. Weight in a distant band can pull a mark far out, and the centre too.", "Densities of states are of both spins, and are converged to about 5%, except beside narrow peaks and in dips. Those at the Fermi level are averaged over about 0.1 eV, so beside a steep edge they take in its tail.", "The rest of the states lies in shells that aren't named, such as most elements' outer s, or in no orbital, as between the atoms. Most metals' empty p shells aren't projected on, so their neighbours' counts and shares take in part of that weight.", "The d shell of Y is wide enough to take in part of the neighbours' states, so its weight in the filled states and at the Fermi level can be too high.", "These states are calculated without spin–orbit coupling, which would split Sb 5p and Se 4p."], "values": {"filled_shells": {"Y 4d": {"electrons_per_atom": 2.0, "centre_eV": -3.23, "lower_mark_eV": null, "upper_mark_eV": -0.9}, "Ge 4s": {"electrons_per_atom": 1.4, "centre_eV": -8.38, "lower_mark_eV": -8.4, "upper_mark_eV": -7.4}, "Ge 4p": {"electrons_per_atom": 3.3, "centre_eV": -1.96, "lower_mark_eV": -3.5, "upper_mark_eV": -1.1}, "Sb 5s": {"electrons_per_atom": 1.5, "centre_eV": -9.71, "lower_mark_eV": -10.2, "upper_mark_eV": -8.8}, "Sb 5p": {"electrons_per_atom": 3.9, "centre_eV": -2.77, "lower_mark_eV": -4.2, "upper_mark_eV": -1.6}, "Se 4p": {"electrons_per_atom": 4.7, "centre_eV": -4.82, "lower_mark_eV": -5.5, "upper_mark_eV": -3.4}}, "states_at_the_fermi_level_per_eV_per_atom": 0.24, "mean_states_per_eV_per_atom_in_ranges_from_the_fermi_level": {"−1.5 to 0 eV": 0.22, "−0.3 to 0 eV": 0.2, "0 to 0.3 eV": 0.32, "0 to 1.5 eV": 0.49}, "shares_at_the_fermi_level_percent": {"Y 4d": 79, "Sb 5p": 9, "Se 4p": 4, "Ge 4p": 3, "the rest": 5}, "states_at_the_fermi_level_per_eV_per_atom_of_its_element": {"Y 4d": 0.37, "Ge 4s": 0.002, "Ge 4p": 0.11, "Sb 5s": 0.002, "Sb 5p": 0.082, "Se 4p": 0.046}}, "structure": {"cell": {"a": 8.467, "c": 20.755}, "sites": [["Y", "6c", 0, 0, 0.2521], ["Y", "18h", 0.163, 0.837, 0.079], ["Ge", "3a", 0, 0, 0], ["Sb", "3b", 0, 0, 0.5], ["Sb", "9d", 0.5, 0, 0.5], ["Se", "9e", 0.5, 0, 0]], "relaxed_in": "r²SCAN+rVV10", "starting_structure": "a calculated one from the Alexandria database"}, "ground_state": {"method": "r²SCAN+rVV10", "program": "our DFT code", "energy_above_hull_meV_per_atom": 23, "magnetic_order": "none"}, "notes_on_the_results": {"notes": ["Part of Y 4d lies far down, among the s bands, which pull its lower mark down to −8.5 eV, so that isn't given as a value.", "Within 1.5 eV of the Fermi level the density of states, per eV and atom and averaged over about 0.1 eV, is highest (0.81) at the upper end of that range. Within 1.5 eV of the Fermi level it is lowest (0.078) at −0.75 eV."]}, "run_times": {"this_property": ["Our DFT code, r²SCAN+rVV10 single point with density of states (16 atoms, 5×5×5 k-mesh, 10×10×10 k-mesh for the density of states): 48 s on 16 vCPUs (Intel Xeon)."]}}